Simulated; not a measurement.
{"material": "amorphous Ga₃₀Ge₁₄As₆Te₅₀", "nominal_atomic_percent": {"As": 6.0, "Ga": 30.0, "Ge": 14.0, "Te": 50.0}, "how_its_cells_were_made": "A learned potential (a NEP) cooled 6 melts of about 100 atoms (starting temperature 1200 K) at 0.7 K/ps, under 0.3 GPa, and another, PET-MAD, annealed them. VASP, in r²SCAN+rVV10 without spin, then relaxed each glass's atoms and volume at 0 K. The melts were cooled under a load, which was chosen to bring six trial glasses near their measured densities. So fast a quench leaves more disorder than a real glass has, and the composition may really crystallise or unmix.", "cell": "Number 3 of 6. One cell's values scatter about the glass's.", "atoms_in_the_cell": {"As": 6, "Ga": 30, "Ge": 14, "Te": 50}, "structure": {"method": "A learned potential's quench, last relaxed in r²SCAN+rVV10 by our DFT code.", "cubic_cell_side_angstrom": 14.567, "positions_angstrom": {"As": [[1.06, 0.45, 4.12], [0.83, 11.74, 8.89], [10.18, 14.25, 1.0], [10.76, 3.18, 9.41], [12.72, 12.66, 2.35], [12.06, 10.06, 11.34]], "Ga": [[12.85, 10.22, 2.63], [7.99, 8.9, 8.59], [0.8, 11.09, 5.11], [10.57, 3.98, 11.68], [6.89, 12.57, 9.63], [10.74, 8.09, 1.1], [4.22, 10.04, 3.89], [6.74, 6.27, 7.13], [2.24, 3.84, 0.9], [8.63, 10.51, 2.2], [6.91, 5.55, 10.54], [9.32, 12.19, 6.89], [14.06, 11.4, 10.96], [4.84, 1.01, 12.81], [10.78, 1.02, 5.43], [10.59, 10.86, 9.61], [6.17, 7.14, 3.48], [5.65, 3.84, 1.44], [3.32, 13.9, 10.39], [14.18, 2.05, 2.9], [13.44, 3.71, 6.15], [3.39, 0.99, 3.54], [3.73, 11.29, 12.5], [11.71, 4.66, 3.47], [6.74, 0.25, 5.8], [0.93, 8.05, 11.03], [0.22, 4.78, 9.75], [1.99, 7.91, 2.21], [3.79, 6.67, 9.84], [12.74, 11.95, 14.52]], "Ge": [[2.14, 14.02, 6.39], [13.05, 7.88, 10.92], [8.79, 13.0, 2.58], [0.41, 12.75, 3.32], [6.94, 14.5, 3.34], [8.67, 1.38, 14.4], [7.47, 0.24, 10.57], [13.73, 3.88, 13.44], [4.38, 7.36, 13.97], [0.5, 6.92, 6.97], [11.38, 0.07, 12.02], [8.37, 2.51, 9.49], [12.25, 1.22, 9.67], [3.1, 10.08, 1.72]], "Te": [[10.15, 9.69, 7.25], [10.22, 12.5, 13.59], [4.75, 13.8, 2.17], [5.74, 8.65, 7.41], [5.61, 7.7, 11.5], [10.41, 13.39, 8.95], [8.73, 9.26, 14.49], [1.99, 5.69, 11.54], [10.49, 13.01, 4.71], [11.8, 6.24, 12.56], [2.89, 13.81, 13.01], [12.95, 6.45, 8.75], [8.59, 1.98, 6.54], [4.36, 3.46, 13.71], [6.71, 12.39, 6.93], [13.62, 11.46, 7.03], [4.27, 1.22, 6.11], [7.9, 3.82, 12.2], [13.04, 1.17, 6.8], [8.13, 10.47, 10.7], [11.19, 5.04, 5.98], [11.49, 2.37, 13.66], [6.93, 14.11, 13.22], [3.25, 11.34, 5.96], [4.39, 11.51, 9.94], [8.82, 6.38, 8.92], [1.24, 4.27, 7.39], [2.15, 8.39, 8.66], [3.62, 7.34, 4.27], [13.06, 9.22, 0.18], [1.08, 14.37, 9.16], [5.12, 4.73, 8.66], [5.06, 10.06, 14.47], [3.62, 3.66, 3.15], [6.55, 6.32, 0.95], [13.81, 13.53, 12.57], [14.35, 2.6, 11.05], [10.63, 5.5, 1.27], [7.7, 2.3, 2.23], [6.85, 9.68, 4.01], [0.07, 8.8, 3.98], [14.41, 4.53, 3.78], [11.5, 1.96, 3.03], [1.56, 12.05, 1.11], [10.57, 9.17, 3.54], [1.36, 10.1, 12.59], [0.6, 1.84, 0.45], [4.98, 1.35, 10.15], [1.0, 6.14, 0.58], [7.43, 5.34, 4.83]]}}, "density": {"method": "The volume that VASP's r²SCAN+rVV10 gave after the learned potential's quench.", "known_error": "It was about 4% under the measured density in 32 chalcogenide glasses and films.", "g_per_cm3": 5.34}, "thermal_conductivity": {"method": "Calculated by the harmonic theory of Allen and Feldman, in r²SCAN+rVV10 without spin, by our plane-wave PAW DFT code. That relaxed the cell's atoms again at its volume, to 0.003 eV/Å, and found its force constants by perturbation theory, at 420 eV and Γ. They were interpolated to 4×4×4 wavevectors, with the long-ranged forces of the Born charges. A mode's diffusivity sums its couplings to the others by the heat flux, and we gave that sum's delta function a Gaussian's standard deviation of 0.39 meV, which is four spacings of the lower half of the modes. The modes have Bose–Einstein statistics, and the structure is frozen at every temperature. Anharmonicity, the long free paths of sound waves, any electrons' heat and a film's interfaces are left out.", "known_error": "It usually reads low, and it failed its check on changes. For about 35 chalcogenide glasses and films at room temperature, it gave a median of about 0.75 of the measured value, and 0.6 to 1.15 for eight in ten. Most bulk selenides read about 0.7, as did Ge₂Sb₂Te₅, the best-measured film, while one laboratory's films and two Te-rich glasses mostly read high. It followed the changes among bulk Ge–Ga–Se glasses, but among like tellurides it did worse than assuming none. Other temperatures are unchecked, and many such glasses soften or crystallise below 600 K.", "at_300_k_w_per_m_k": 0.164, "along_x_y_and_z_at_300_k_w_per_m_k": [0.165, 0.162, 0.165], "by_temperature_w_per_m_k": {"100 K": 0.15, "150 K": 0.158, "200 K": 0.162, "250 K": 0.163, "300 K": 0.164, "400 K": 0.165, "500 K": 0.166, "600 K": 0.166}}, "dielectric_response": {"method": "Perturbation theory in r²SCAN+rVV10 by our DFT code, on one shifted k-point, with the ions' part from the harmonic modes at Γ. One soft mode can dominate that part in a cell.", "known_error": "These weren't checked against measurements, and defect levels in a quenched cell's gap can inflate them. In 99 chalcogenide cells the electronic constant was a median 6% above that of a method in VASP, and the static one 9%. In this cell, the program warned that the k-points may be too few for this response.", "electronic_dielectric_constant": 12.1, "static_dielectric_constant": 17.5, "mean_born_charges_e": {"As": -1.06, "Ga": 2.37, "Ge": 1.52, "Te": -1.72}}, "run_times": ["r²SCAN+rVV10 relaxation, perturbation theory with a field and Allen–Feldman sums in our DFT code (100 atoms): 3,422 s on 16 vCPUs (AMD EPYC)."]}